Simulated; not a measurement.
{"formula": "TeO2", "space_group": "P4_12_12", "property": "a dopant's or impurity's charge states, levels and formation energy", "of": {"defect": "interstitial Cu"}, "series": ["Guests between the atoms in TeO2 (P4_12_12)", "Cu between the atoms in different crystals"], "results": {"r²SCAN": {"method": {"name": "r²SCAN supercell at one k-point, searched from several starting structures in PBEsol, corrected for its size, and set against HSE06's band edges, with the energies of the states that are stable or nearly so from a larger supercell of 96 atoms", "program": "VASP 6.6.1 for the supercells and the alignment of the band edges, and our DFT code for the host's permittivities, gap in HSE06 and competing phases, with our own scripts for the search, the relaxations and the size correction", "known_error": "As it's run here, against 10 measured levels of interstitials (all in Si or Ge), this method was 0.08 eV off on average, or 7% of the gap (18% at worst), where guessing mid-gap is 27% off. Any that it didn't find in the gap (2) count as at its edge. That passed our mark. The tests of the method as it's run here weren't blind: the calculation, and our rules for which values count, were refined after results on those cases had been seen, though nothing was fitted to them. Formation energies were checked only for 8 interstitial 3d metals in Si, and were 0.43 eV (16%) from measured ones on average, and mostly too low.", "formation_energies": "They are VASP's, all lowered by 0.01 eV, which is our DFT code's difference from it on single points at a charge of +1, each with its own elements. That is because VASP's PAW files here are lighter. At a charge of +3 the shifted energy still lies about 0.12 eV above our DFT code's."}, "values": {"host_band_gap_in_HSE06_eV": 4.17, "stable_charges": [3, 2, 1, -1], "transition_levels": [{"charges": "+3/+2", "above_valence_band_eV": 0.27, "below_conduction_band_eV": 3.89}, {"charges": "+2/+1", "above_valence_band_eV": 1.53, "below_conduction_band_eV": 2.64}, {"charges": "+1/-1", "above_valence_band_eV": 2.92, "below_conduction_band_eV": 1.25}], "formation_energy_with_fermi_level_at_valence_band_top_eV": {"+3": -2.65, "+2": -2.37, "+1": -0.84, "0": 2.61, "-1": 4.99}, "formation_energy_with_fermi_level_in_mid_gap_eV": 1.24, "growth_for_these_energies": {"chemical_potentials_from_elements_at_0_K_eV": {"Cu": 0.0}}, "unpaired_electrons": {"+3": 0, "+2": 1, "+1": 0, "-1": 0}, "capture_of_a_carrier": {"charge_before": 2, "captures": "electron", "zero_phonon_line_eV": 2.64, "relaxation_energy_eV": 0.89, "mean_phonon_energy_meV": null, "huang_rhys_factor": null, "classical_barrier_to_nonradiative_capture_eV": null, "emission_peak_if_radiative_eV": 1.75, "emission_width_at_300_K_eV": null}}, "bader_charges": {"method": "Bader's partition of r²SCAN's density in our DFT code, on VASP's structures and spins, in units of e. They are usually much smaller than formal charges.", "by_the_cell's_charge": {"+3": {"guest": 1.13, "nearest_neighbours": [{"element": "O", "count": 3, "mean_charge": -1.1, "in_the_perfect_crystal": -1.24}]}, "+2": {"guest": 1.08, "nearest_neighbours": [{"element": "O", "count": 3, "mean_charge": -1.18, "in_the_perfect_crystal": -1.24}]}, "+1": {"guest": 0.76, "nearest_neighbours": [{"element": "O", "count": 4, "mean_charge": -1.22, "in_the_perfect_crystal": -1.24}]}, "−1": {"guest": 0.57, "nearest_neighbours": [{"element": "Te", "count": 1, "mean_charge": 1.43, "in_the_perfect_crystal": 2.48}, {"element": "O", "count": 3, "mean_charge": -1.24, "in_the_perfect_crystal": -1.24}]}}}, "second_code": {"method": "Our DFT code repeated the stable states in r²SCAN as single points on VASP's structures and spins, with its own PAW files and its own energies of the elements. It then searched each for a lower electronic state, with the spin free and the atoms held. The structures, the band edges, any change in a larger supercell and any hydrogen-like estimate are taken from the first calculation, so those aren't checked.", "levels_above_valence_band": {"(+3/+2)": {"VASP_eV": 0.27, "dft_eV": 0.3, "difference_as_percent_of_the_gap": 0.6}, "(+2/+1)": {"VASP_eV": 1.53, "dft_eV": 1.62, "difference_as_percent_of_the_gap": 2.3}, "(+1/−1)": {"VASP_eV": 2.92, "dft_eV": 2.96, "difference_as_percent_of_the_gap": 1.0}}, "formation_energy_from_the_elements_in_mid_gap": {"VASP_eV": 1.25, "dft_eV": 1.24, "difference_as_percent": -1.0}, "search_by_charge": {"+3": "It found no state more than 0.05 eV lower.", "+2": "It found no state more than 0.05 eV lower.", "+1": "It found no state more than 0.05 eV lower.", "−1": "It found no state more than 0.05 eV lower."}}, "g0w0": {"method": "Our DFT code ran G₀W₀ from r²SCAN, without spin–orbit coupling, on the host's own cell, with a k-mesh of 3×3×2, and on the defect's closed shells, with the supercell's 48 sites and one k-point. A closed shell's quasiparticle gives the level with the atoms held, and our own code corrects that for the cell's size, taking its charge as a point. VASP's energy of the relaxation that follows is added where an electron leaves, and subtracted where one arrives. A level that takes several electrons at once is the mean of its steps. These levels weren't converged in the cell's size or checked against measurements, and a d or f level can depend strongly on the functional from which G₀W₀ starts.", "host's_gap_eV": 4.62, "levels": {"(+3/+2)": {"r²SCAN's_level_as_percent_of_HSE06's_gap": 7, "doubt": "Our DFT code warned of this quasiparticle, or it mixes several of r²SCAN's orbitals.", "G₀W₀'s_level_above_its_valence_band_eV": 0.24, "as_percent_of_its_gap": 5, "steps": [{"from_charge": 3, "to_charge": 2, "G₀W₀'s_level_with_the_atoms_held_eV": 0.83, "r²SCAN's_relaxation_energy_eV": 0.48, "change_in_a_larger_supercell_eV": -0.11}]}, "(+2/+1)": {"r²SCAN's_level_as_percent_of_HSE06's_gap": 37, "G₀W₀'s_level_above_its_valence_band_eV": 1.88, "as_percent_of_its_gap": 41, "steps": [{"from_charge": 1, "to_charge": 2, "G₀W₀'s_level_with_the_atoms_held_eV": 0.93, "r²SCAN's_relaxation_energy_eV": 0.98, "change_in_a_larger_supercell_eV": -0.03}]}, "(+1/−1)": {"r²SCAN's_level_as_percent_of_HSE06's_gap": 70, "G₀W₀'s_level_above_its_valence_band_eV": 3.16, "as_percent_of_its_gap": 68, "steps": [{"from_charge": 1, "to_charge": 0, "G₀W₀'s_level_with_the_atoms_held_eV": 4.54, "r²SCAN's_relaxation_energy_eV": 0.67, "change_in_a_larger_supercell_eV": -0.08}, {"from_charge": -1, "to_charge": 0, "G₀W₀'s_level_with_the_atoms_held_eV": 1.59, "r²SCAN's_relaxation_energy_eV": 0.89, "change_in_a_larger_supercell_eV": 0.06}]}}}}, "HSE06": {"method": {"name": "HSE06 supercell at one k-point, with the atoms relaxed from where r²SCAN left them after a search in PBEsol, and also from where the other hybrid did, and corrected for its size, with r²SCAN's changes of energy in a larger supercell of 96 atoms", "program": "Our DFT code, after the semilocal runs in VASP 6.6.1, with our own scripts for the search, the relaxations and the size correction", "known_error": "As it's run here, against 9 measured levels of interstitials (all in Si or Ge), this method was 0.13 eV off on average, or 12% of the gap (28% at worst), where guessing mid-gap is 26% off. Any that it didn't find in the gap (2) count as at its edge. That missed our pass mark, since it lacked over a fifth of the levels. It gave no value for 1 more. The tests of the method as it's run here weren't blind: the calculation, and our rules for which values count, were refined after results on those cases had been seen, though nothing was fitted to them."}, "values": {"host_band_gap_eV": 4.2, "stable_charges": [2, 1, -1], "transition_levels": [{"charges": "+2/+1", "above_valence_band_eV": 1.56, "below_conduction_band_eV": 2.64}, {"charges": "+1/-1", "above_valence_band_eV": 2.85, "below_conduction_band_eV": 1.34}], "capture_of_a_carrier": {"charge_before": 2, "captures": "electron", "zero_phonon_line_eV": 2.64, "relaxation_energy_eV": 1.03, "mean_phonon_energy_meV": null, "huang_rhys_factor": null, "classical_barrier_to_nonradiative_capture_eV": null, "emission_peak_if_radiative_eV": 1.61, "emission_width_at_300_K_eV": null}}}, "DD-RSH-CAM": {"method": {"name": "DD-RSH-CAM supercell at one k-point, with the atoms relaxed from where r²SCAN left them after a search in PBEsol, and also from where the other hybrid did, and corrected for its size, with r²SCAN's changes of energy in a larger supercell of 96 atoms", "program": "Our DFT code, after the semilocal runs in VASP 6.6.1, with our own scripts for the search, the relaxations and the size correction", "known_error": "As it's run here, against 9 measured levels of interstitials (all in Si or Ge), this method was 0.23 eV off on average, or 20% of the gap (54% at worst), and mostly too high, where guessing mid-gap is 26% off. Any that it didn't find in the gap (2) count as at its edge. That missed our pass mark, since it lacked over a fifth of the levels. It gave no value for 1 more. The tests of the method as it's run here weren't blind: the calculation, and our rules for which values count, were refined after results on those cases had been seen, though nothing was fitted to them."}, "values": {"host_band_gap_eV": 4.97, "stable_charges": [3, 2, 1, -1], "transition_levels": [{"charges": "+3/+2", "above_valence_band_eV": 0.31, "below_conduction_band_eV": 4.66}, {"charges": "+2/+1", "above_valence_band_eV": 2.81, "below_conduction_band_eV": 2.16}, {"charges": "+1/-1", "above_valence_band_eV": 3.36, "below_conduction_band_eV": 1.61}], "capture_of_a_carrier": {"charge_before": 1, "captures": "hole", "zero_phonon_line_eV": 2.81, "relaxation_energy_eV": 1.34, "mean_phonon_energy_meV": 47, "huang_rhys_factor": null, "classical_barrier_to_nonradiative_capture_eV": 0.4, "emission_peak_if_radiative_eV": 1.47, "emission_width_at_300_K_eV": 0.7}}}}, "agreement": "The functionals r²SCAN, HSE06 and DD-RSH-CAM agree that this defect can turn positive (a donor level) or negative (an acceptor level), but not on its charges: in r²SCAN and DD-RSH-CAM it is stable at a charge of +3, +2, +1 and −1; in HSE06 at +2, +1 and −1. A level counts here however deep it is, and needn't dope the crystal. Of the levels that can be compared, (+2/+1) differs most: r²SCAN, HSE06 and DD-RSH-CAM put it 37%, 37% and 57% of the way up their gaps, and differ by 20% of the gap. These results aren't independent: the hybrids start from r²SCAN's structures and spins, or from each other's, and try no other charge, and r²SCAN takes HSE06's band edges.", "formation_energy_from_the_elements_in_mid_gap": {"about": "The guest comes from its element at 0 K, and any atom that it replaces returns to its own, so no compound limits their chemical potentials. The Fermi level is in the middle of HSE06's gap, and each method has its own lowest charge there. The elements have r²SCAN's structures and magnetic orders in each method, but for weak moments and moves worth under 0.05 eV, and any change that r²SCAN found in a larger supercell is added in each. Unless it's noted otherwise, the r²SCAN and rev-vdW-DF2 values are VASP's, shifted by our DFT code's difference from it on single points in r²SCAN. The HSE06 value comes from the same code and supercells as its levels, with no dispersion forces. The rev-vdW-DF2 value comes from single points in VASP on r²SCAN's structures and spins, at each charge within 0.5 eV of the lowest in r²SCAN. HSE06's and rev-vdW-DF2's formation energies haven't been checked against measurements.", "r²SCAN": {"program": "VASP, shifted towards our DFT code", "charge": 1, "energy_eV": 1.24}, "HSE06": {"program": "our DFT code", "charge": 1, "energy_eV": 1.26, "by_charge_with_fermi_level_at_valence_band_top_eV": {"+2": -2.39, "+1": -0.83, "−1": 4.87}}, "rev-vdW-DF2": {"program": "VASP, shifted towards our DFT code", "charge": 1, "energy_eV": 1.21}, "agreement": {"on_the_sign": "they agree", "spread_eV": 0.05, "spread_as_percent_of_the_mean_size": 4}}, "explaining_quantities": {"about": "These are for the first supercell, and the charges that came out stable, except those whose energy is only an estimate. Each functional relaxes from the last one's structure, and stops once it's predicted to gain under 8 meV more (16 in r²SCAN, after its first step), so distances may be a few hundredths of an Å off its own minimum, or still the last one's. One k-point can split bonds that should be equal, by as much as 6% for a soft centre in a narrow gap, and so a splitting of that size doesn't show a real distortion. A guest's move off its site may be false too. Orbitals are Kohn–Sham ones at the supercell's one k-point, which misses the band edges, and count from that functional's own valence-band top with no correction for the cell's charge, so they aren't transition levels. The nearest atoms needn't all be bonded.", "host_band_edges_on_r²SCAN's_structure_with_the_mean_potentials_aligned": {"r²SCAN": {"valence_band_top_eV": 0.0, "conduction_band_bottom_eV": 3.41}, "HSE06": {"valence_band_top_eV": -0.56, "conduction_band_bottom_eV": 3.61}}, "host_static_permittivity_in_r²SCAN_principal_values": [19.5, 19.5, 24.2], "r²SCAN": {"moments_and_shares": "within VASP's atomic spheres", "by_charge": {"+3": {"nearest_atoms_Å": {"O": [1.83, 1.84, 1.85], "Te": [2.51]}, "largest_move_of_a_host_atom_Å": 0.37, "the_cell's_moment_μB": 0, "highest_filled_orbital": {"eV": -0.06, "percent_on_the_guest": 0}, "lowest_empty_orbital": {"eV": 0.39, "percent_on_the_guest": 38}}, "+2": {"nearest_atoms_Å": {"O": [1.88, 1.89, 1.9], "Te": [2.58]}, "largest_move_of_a_host_atom_Å": 0.36, "the_cell's_moment_μB": 1, "moment_on_the_guest_μB": 0.56, "highest_filled_orbital": {"eV": 0.03, "percent_on_the_guest": 21}, "lowest_empty_orbital": {"eV": 1.3, "percent_on_the_guest": 60}}, "+1": {"nearest_atoms_Å": {"O": [2.03, 2.05, 2.06, 2.23]}, "largest_move_of_a_host_atom_Å": 0.27, "the_cell's_moment_μB": 0, "highest_filled_orbital": {"eV": 1.12, "percent_on_the_guest": 77}, "lowest_empty_orbital": {"eV": 3.5, "percent_on_the_guest": 7}}, "-1": {"nearest_atoms_Å": {"O": [2.03, 2.19, 2.21], "Te": [2.36]}, "largest_move_of_a_host_atom_Å": 0.78, "the_cell's_moment_μB": 0, "highest_filled_orbital": {"eV": 1.38, "percent_on_the_guest": 56}, "lowest_empty_orbital": {"eV": 3.44, "percent_on_the_guest": 4}}}}, "HSE06": {"moments_and_shares": "Hirshfeld's and Voronoi's, in our DFT code", "by_charge": {"+2": {"nearest_atoms_Å": {"O": [1.87, 1.87, 1.9], "Te": [2.62]}, "largest_move_of_a_host_atom_Å": 0.37, "the_cell's_moment_μB": 1, "moment_on_the_guest_μB": 0.67, "highest_filled_orbital": {"eV": -0.11, "percent_on_the_guest": 1}, "lowest_empty_orbital": {"eV": 2.71, "percent_on_the_guest": 59}}, "+1": {"nearest_atoms_Å": {"O": [2.04, 2.06, 2.09, 2.25]}, "largest_move_of_a_host_atom_Å": 0.29, "the_cell's_moment_μB": 0, "highest_filled_orbital": {"eV": 0.63, "percent_on_the_guest": 62}, "lowest_empty_orbital": {"eV": 4.36, "percent_on_the_guest": 4}}, "-1": {"nearest_atoms_Å": {"O": [2.04, 2.2, 2.24], "Te": [2.37]}, "largest_move_of_a_host_atom_Å": 0.8, "the_cell's_moment_μB": 0, "highest_filled_orbital": {"eV": 1.2, "percent_on_the_guest": 36}, "lowest_empty_orbital": {"eV": 4.26, "percent_on_the_guest": 2}}}}, "DD-RSH-CAM": {"moments_and_shares": "Hirshfeld's and Voronoi's, in our DFT code", "by_charge": {"+3": {"nearest_atoms_Å": {"O": [1.85, 1.87, 1.91, 2.66]}, "largest_move_of_a_host_atom_Å": 0.46, "the_cell's_moment_μB": 0, "moment_on_the_guest_μB": 0.84, "highest_filled_orbital": {"eV": -0.06, "percent_on_the_guest": 0}, "lowest_empty_orbital": {"eV": 1.72, "percent_on_the_guest": 1}}, "+2": {"nearest_atoms_Å": {"O": [1.86, 1.87, 1.91], "Te": [2.68]}, "largest_move_of_a_host_atom_Å": 0.4, "the_cell's_moment_μB": 1, "moment_on_the_guest_μB": 0.84, "highest_filled_orbital": {"eV": -0.16, "percent_on_the_guest": 0}, "lowest_empty_orbital": {"eV": 4.92, "percent_on_the_guest": 28}}, "+1": {"nearest_atoms_Å": {"O": [2.07, 2.08, 2.09, 2.25]}, "largest_move_of_a_host_atom_Å": 0.29, "the_cell's_moment_μB": 0, "highest_filled_orbital": {"eV": -0.01, "percent_on_the_guest": 26}, "lowest_empty_orbital": {"eV": 5.17, "percent_on_the_guest": 4}}, "-1": {"nearest_atoms_Å": {"O": [2.04, 2.21, 2.28], "Te": [2.39]}, "largest_move_of_a_host_atom_Å": 0.85, "the_cell's_moment_μB": 0, "highest_filled_orbital": {"eV": 1.06, "percent_on_the_guest": 24}, "lowest_empty_orbital": {"eV": 5.03, "percent_on_the_guest": 2}}}}}, "structure": {"host": {"relaxed_in": "r²SCAN", "relaxed_by": "our DFT code", "cell": {"a": 4.844, "c": 7.703}, "sites": [["Te", "4a", 0.0299, 0.0299, 0], ["O", "8b", 0.1388, 0.2619, 0.1841]], "starting_structure": "a measured one from the Crystallography Open Database"}, "defect_in_r²SCAN": {"supercell_vectors_Å": [[-9.689, 0.0, 0.0], [0.0, -9.689, 0.0], [-4.844, -4.844, 7.703]], "the_16_nearest_atoms_from_the_guest_by_charge_Å": {"+3": [["O", 0.56, -1.54, 0.82], ["O", 1.53, 0.87, 0.55], ["O", -1.29, -1.06, -0.8], ["Te", -0.06, 2.48, -0.37], ["O", -1.22, 1.21, 2.1], ["O", -0.78, 0.81, -2.66], ["Te", 0.08, -2.97, -0.39], ["Te", 2.47, -0.25, 1.84], ["O", 1.08, -2.34, -1.86], ["Te", -2.77, -0.28, 1.64], ["O", -3.2, 0.93, 0.25], ["Te", -2.46, -0.49, -2.26], ["Te", 2.51, -0.59, -2.31], ["O", 1.25, 0.13, 3.25], ["O", 1.14, 2.83, -1.72], ["O", 0.45, 3.47, 1.11]], "+2": [["O", -1.3, -1.09, -0.8], ["O", 1.58, 0.91, 0.5], ["O", 0.6, -1.54, 0.93], ["Te", -0.07, 2.56, -0.33], ["O", -1.21, 1.27, 2.15], ["O", -0.75, 0.81, -2.64], ["Te", 0.15, -2.92, -0.32], ["Te", 2.45, -0.17, 1.81], ["O", 1.12, -2.25, -1.8], ["Te", -2.73, -0.23, 1.67], ["O", -3.17, 0.97, 0.28], ["Te", -2.44, -0.48, -2.22], ["Te", 2.53, -0.53, -2.27], ["O", 1.26, 0.22, 3.22], ["O", 1.14, 2.9, -1.7], ["O", 0.49, 3.56, 1.13]], "+1": [["O", -0.82, 1.16, 1.45], ["O", -0.69, -1.15, -1.56], ["O", 1.13, -1.69, 0.34], ["O", 2.06, 0.73, -0.47], ["Te", -2.39, -0.44, 0.95], ["Te", 0.5, 2.3, -1.14], ["O", 1.63, 0.18, 2.33], ["O", -2.82, 0.72, -0.47], ["Te", 2.83, -0.26, 0.93], ["Te", 0.63, -2.88, -1.06], ["Te", 0.31, 1.84, 2.8], ["O", 1.06, 3.29, 0.35], ["O", -0.27, 0.75, -3.42], ["Te", -1.89, -0.57, -2.91], ["O", 1.71, -2.3, -2.49], ["O", -0.92, -3.51, 1.39]], "-1": [["O", -0.25, -1.77, -0.95], ["O", -0.33, 0.33, 2.14], ["O", -2.19, 0.09, 0.29], ["Te", 1.45, 1.82, -0.4], ["Te", -1.78, -1.17, 1.66], ["O", 1.63, -2.13, 0.9], ["O", 2.95, 0.21, 0.04], ["O", 0.21, -0.18, -3.03], ["Te", -1.4, -1.26, -2.39], ["O", 1.34, 2.33, 1.72], ["O", -0.23, 3.21, -0.8], ["O", 1.94, 1.68, -2.46], ["Te", 1.08, -3.41, -0.37], ["Te", 0.89, 1.22, 3.28], ["O", -2.57, 1.93, -1.69], ["O", 2.2, -0.4, 2.87]]}}}, "notes": {"on all the methods": ["Charges from +3 to −1 were calculated, in a supercell of 48 atoms whose images lie 9.7 Å apart. There, at one mean-value k-point, away from Γ, VASP relaxed 80 defect structures with PBEsol, and then, with r²SCAN, the best at each charge that the defect held. A relaxation stops, often at its first step in the second functional, once it is predicted to gain under 4 meV more in the first or 8 meV in the second (16 after its first step), and that gain is counted. One that runs out of steps may have up to 50 meV left. The size correction (after Kumagai and Oba) uses a static permittivity of 19 to 24 by axis. Of the structures in PBEsol, 52 began from random places, at charges of +3, +2, +1, 0 and −1, and two of these came to no usable end. Where PBEsol left other forms near the best there, the lowest few were relaxed in r²SCAN too. Last, eight in PBEsol began from the best structure of a nearby charge. That stage, with its finds carried to nearby charges, lowered the first supercell's own state by 0.24 eV at −1. Since the first supercell's size can decide between close structures, one more of them, at a charge of +2, was relaxed in r²SCAN in a larger one too. No clearly lower state came of that.", "Only its likeliest places and some random ones were calculated, so a lower one may have been missed.", "A guest that takes a host atom's site, and leaves that atom between the others, can count as this defect too, but the search often misses such forms. The values aren't compared with those of the two as separate defects, which may cost less.", "Only the nearest neighbours are listed, so longer bonds may be left out.", "Every value leaves out spin–orbit coupling, which in r²SCAN narrows the host's gap by 0.09 eV (3%).", "The host was relaxed with its symmetry kept. On a coarser k-mesh that both codes took, VASP's gap with the supercell's PAW files differs from our DFT code's in HSE06 by +0.014 eV (+0.3%), and in DD-RSH-CAM by −0.061 eV (−1.2%). The conduction-band bottom is set by our DFT code's gap, so depths below it from VASP's cells would change by as much against VASP's own.", "DD-RSH-CAM's share of exact exchange comes from the electronic permittivity in r²SCAN, and wasn't made self-consistent. Fitted to the screening in the random-phase approximation on r²SCAN's bands, its inverse range is 1.34 Å⁻¹.", "The search can still miss a lower structure. In 91 settled defects of a random sample, twelve further random starting structures at each charge that they held lowered the least energy at some Fermi level by over 0.1 eV in 11, in r²SCAN's first supercell. The median of those falls was 0.4 eV (17% of the gap), and the largest 1.9 eV. Counting unstable charges too, 27 of 424 states fell by over 0.1 eV. This record's values include no such further random structures.", "At a charge of −1, the stage with random starts replaced the search's earlier state, for a gain of under 0.5 eV. That earlier state didn't go on to any larger supercell or hybrid, where it could be the lower. ", "To scale any error here, 0.1 eV is 2.4% of this crystal's gap in HSE06. The tests and other runs of ours that the methods' notes cite mostly used earlier builds of the programs."], "on r²SCAN": ["Aligned by the mean electrostatic potential, HSE06's valence-band top lies 0.56 eV below r²SCAN's, and its conduction-band bottom 0.20 eV above r²SCAN's, whose gap is 3.41 eV with the supercell's settings. Unless it is said below, a deep level stays put while those edges move, so its depth changes by that edge's shift.", "With r²SCAN, VASP also relaxed the states that are stable or nearly so in a larger supercell, of 96 atoms whose images lie 12.4 Å apart, and corrected them likewise. That changed their energies by +0.11 eV at +3, 0.00 eV at +2, −0.04 eV at +1, −0.12 eV at 0 and −0.06 eV at −1. The results include those changes, while the structures and the relaxation that follows a capture are the first cell's. Any other charge takes the change of the nearest one that was repeated. Counting from the valence-band top, the first cell alone gave (+3/+2) at 0.38 eV; (+2/+1) at 1.56 eV; (+1/−1) at 2.93 eV. A still larger cell might move (+3/+2) by up to as much again, either way.", "The level (+1/−1) takes more than one electron at once (negative U), and there the charge 0 lies 0.54 eV higher.", "At a charge of +1, it has 4 O at 2.03 to 2.23 Å. At a charge of +2, with one unpaired electron and 58% of the atoms' spin on one Cu, it has 3 O at 1.89 Å. At a charge of +3, it has 3 O at 1.83 to 1.85 Å. At a charge of −1, it has 3 O at 2.03 to 2.21 Å and 1 Te at 2.36 Å, and 2 O atoms have moved 0.8 Å off their sites.", "At a charge of +2 the defect can capture an electron from the conduction-band bottom, which frees 2.64 eV. The atoms then move, by 8.9 amu^½ Å in mass-weighted distance, and give 0.89 eV to phonons, so the emission peaks at 1.75 eV. Of that relaxation, 0.28 eV is the correction for the cell's size, mostly for the ions' polarisation beyond it. The motion and its forces are only those within the cell. Any error in HSE06's gap passes into these energies. So this capture's relaxation probably includes a step from one well to another, which one pair of parabolas doesn't describe, and no phonon energy, Huang–Rhys factor, barrier or width is given. This isn't the light of a transition within Cu's own d or f shells, which wasn't calculated. The electron is taken from its band's edge, though by this method it first traps itself in this crystal, by 0.48 eV, which would lower the zero-phonon line by as much. In our tests of an earlier version of this method in GaN, emission peaks were 0.15 to 0.9 eV too low, or 4 to 26% of its gap.", "Where Cu has a partly filled d or f shell, its levels are less sure, since r²SCAN misplaces such a shell. That near the valence-band top, and at so high a charge, (+3/+2) may not lie in the gap at all, given the error of the correction for the cell's size.", "The level (+3/+2) lies inside r²SCAN's own valence band, and would leave the gap if it moved with that edge to HSE06's. By this method, the last hole at a charge of +3 is bound hardly more deeply, if at all, than one that traps itself in the perfect crystal, which gains 0.35 eV with its self-interaction avoided. So it may belong or pass to the host, and that charge may not be stable. HSE06 often makes so wide a gap too narrow, by a few tenths of an eV or, in the widest, by over 2 eV, so levels may lie further from one edge or both than is given, and one just inside the true gap may be missed. The edges' error also passes into the formation energies of charged states, and of those with a shallow or localised carrier.", "The formation energies count from the elements at 0 K, and not from a real growth, since a compound that limits that is held out so that predictions can be checked on it. So they don't tell how readily the defect forms, and may be below zero."], "on HSE06": ["Our DFT code then relaxed the perfect cell and six of the defect's structures in HSE06, on the same lattice. The perfect cell's atoms moved by up to 0.02 Å, which gained 0.09 eV, and the defect's structures were given the same moves beforehand. The valence-band top and the gap of 4.20 eV are HSE06's by our DFT code for the crystal's own cell, whose atoms were relaxed likewise, but on a k-mesh and with its symmetry kept. That widened the gap by 0.03 eV.", "At each structure's end our DFT code searched for a lower electronic state, with the net spin free. The atoms were held in that search, so it can miss a state that is lower only once they have moved. For the states that count it found none more than 0.03 eV lower.", "At a charge of +3 the defect was also relaxed from the structure and spin that it has in DD-RSH-CAM, which gave the state that counts, whose gain on relaxing is from there.", "With r²SCAN, VASP also relaxed the states that are stable or nearly so in a larger supercell, of 96 atoms whose images lie 12.4 Å apart, and corrected them likewise. That changed their energies by +0.11 eV at +3, 0.00 eV at +2, −0.04 eV at +1, −0.12 eV at 0 and −0.06 eV at −1. HSE06 wasn't run in that cell, and its energies at those charges are given the same changes. A still larger cell might move a level by up to as much again, either way. Any other charge takes the change of the nearest one that was repeated.", "As the Fermi level rises through the gap, the defect's charge goes from +2 to +1, then −1. (+2/+1) lies 1.56 eV above the valence-band top and 2.64 eV below the conduction-band bottom. (+1/−1) lies 2.85 eV above the valence-band top and 1.34 eV below the conduction-band bottom. It takes more than one electron at once (negative U), and there the charge 0 lies 0.63 eV higher.", "Counting from the valence-band top, the study from r²SCAN's energies, in HSE06's gap of 4.17 eV on r²SCAN's structure, has (+3/+2) at 0.27 eV; (+2/+1) at 1.53 eV; (+1/−1) at 2.92 eV.", "At a charge of +1, it has 4 O at 2.04 to 2.25 Å. At a charge of +2, with one unpaired electron and 67% of the atoms' spin on one Cu, it has 3 O at 1.87 to 1.90 Å. At a charge of −1, it has 3 O at 2.04 to 2.24 Å and 1 Te at 2.37 Å, and 2 O atoms have moved 0.8 Å off their sites.", "The defect's own relaxation in HSE06 gained 0.04 eV at +3, 0.03 eV at +2, 0.03 eV at +1, 0.08 eV at 0 and 0.06 eV at −1.", "At a charge of +2 the defect can capture an electron from the conduction-band bottom, which frees 2.64 eV. The atoms then move, by 8.8 amu^½ Å in mass-weighted distance, and give 1.03 eV to phonons, so the emission peaks at 1.61 eV. Of that relaxation, 0.31 eV is the correction for the cell's size, mostly for the ions' polarisation beyond it. The motion and its forces are only those within the cell. Any error in HSE06's gap passes into these energies. So this capture's relaxation probably includes a step from one well to another, which one pair of parabolas doesn't describe, and no phonon energy, Huang–Rhys factor, barrier or width is given. This isn't the light of a transition within Cu's own d or f shells, which wasn't calculated. This hybrid's light, as it's calculated here, wasn't checked against measurement.", "Where Cu has a partly filled d or f shell, its levels are less sure, since its starting structures and spins come from semilocal functionals, and a hybrid too can misplace such a shell.", "HSE06 often makes so wide a gap too narrow, by a few tenths of an eV or, in the widest, by over 2 eV, so levels may lie further from one edge or both than is given, and one just inside the true gap may be missed."], "on DD-RSH-CAM": ["Our DFT code then relaxed the perfect cell and six of the defect's structures in DD-RSH-CAM, on the same lattice. The perfect cell's atoms moved by up to 0.05 Å, which gained 0.74 eV, and the defect's structures were given the same moves beforehand. The valence-band top and the gap of 4.97 eV are DD-RSH-CAM's by our DFT code for the crystal's own cell, whose atoms were relaxed likewise, but on a k-mesh and with its symmetry kept. That widened the gap by 0.08 eV. DD-RSH-CAM's share of exact exchange falls from 100% at short range to 20% at long range, which is the inverse of the crystal's electronic permittivity, and is half way between at 0.4 Å.", "At each structure's end our DFT code searched for a lower electronic state, with the net spin free. The atoms were held in that search, so it can miss a state that is lower only once they have moved. At a charge of +3 the state that counts is that search's, with opposed moments and no net spin, and lies 1.27 eV below the state with no net spin from which the search began, which is part of its gain on relaxing.", "At a charge of +3 the defect was also relaxed from the structure and spin that it has in HSE06, which gave no clearly lower state that it holds tightly.", "With r²SCAN, VASP also relaxed the states that are stable or nearly so in a larger supercell, of 96 atoms whose images lie 12.4 Å apart, and corrected them likewise. That changed their energies by +0.11 eV at +3, 0.00 eV at +2, −0.04 eV at +1, −0.12 eV at 0 and −0.06 eV at −1. DD-RSH-CAM wasn't run in that cell, and its energies at those charges are given the same changes. A still larger cell might move a level by up to as much again, either way. Any other charge takes the change of the nearest one that was repeated.", "As the Fermi level rises through the gap, the defect's charge goes from +3 to +2, then +1, then −1. (+3/+2) lies 0.31 eV above the valence-band top and 4.66 eV below the conduction-band bottom. (+2/+1) lies 2.81 eV above the valence-band top and 2.16 eV below the conduction-band bottom. (+1/−1) lies 3.36 eV above the valence-band top and 1.61 eV below the conduction-band bottom. It takes more than one electron at once (negative U), and there the charge 0 lies 0.70 eV higher.", "Counting from the valence-band top, the study from r²SCAN's energies, in HSE06's gap of 4.2 eV, has (+3/+2) at 0.27 eV; (+2/+1) at 1.53 eV; (+1/−1) at 2.92 eV. That puts (+3/+2) 3.89 eV, (+2/+1) 2.64 eV and (+1/−1) 1.25 eV below HSE06's conduction-band bottom.", "At a charge of +1, it has 4 O at 2.07 to 2.25 Å. At a charge of +2, with one unpaired electron and 84% of the atoms' spin on one Cu, it has 3 O at 1.86 to 1.91 Å. At a charge of +3, it has 3 O at 1.85 to 1.91 Å. At a charge of −1, it has 3 O at 2.04 to 2.28 Å and 1 Te at 2.39 Å, and 2 O atoms have moved 0.8 to 0.9 Å off their sites.", "The defect's own relaxation in DD-RSH-CAM gained 1.46 eV at +3, 0.10 eV at +2, 0.06 eV at +1, 0.16 eV at 0 and 0.26 eV at −1.", "At a charge of +1 the defect can capture a hole from the valence-band top, which frees 2.81 eV. The atoms then move, by 8.7 amu^½ Å in mass-weighted distance, and give 1.34 eV to phonons, so the emission peaks at 1.47 eV. Of that relaxation, 0.41 eV is the correction for the cell's size, mostly for the ions' polarisation beyond it. The motion and its forces are only those within the cell. By the forces that set off that motion, the phonons' mean energy is 47 meV. That makes the band 0.59 eV wide at half its height in the cold, and 0.70 eV at 300 K. The two states' parabolas cross 0.40 eV up, which is the classical barrier to capture without light. Any error in DD-RSH-CAM's gap passes into these energies. Stiff modes rule the phonons' mean energy, and far softer ones the atoms' motion, so that Huang–Rhys factor can't be trusted. This isn't the light of a transition within Cu's own d or f shells, which wasn't calculated. This hybrid's light, as it's calculated here, wasn't checked against measurement.", "Where Cu has a partly filled d or f shell, its levels are less sure, since its starting structures and spins come from semilocal functionals, and a hybrid too can misplace such a shell.", "In the study in r²SCAN, the last hole at a charge of +3 is bound hardly more deeply, if at all, than one that traps itself in the perfect crystal, which gains 0.35 eV with its self-interaction avoided. So it may belong or pass to the host, and that charge may not be stable. In our tests on oxides of Zn, Cd or main-group metals, DD-RSH-CAM's gap was usually wider than the measured one, in nine of them by 0.7 eV on average. So this gap may be too wide, and levels may lie nearer one edge or both than is given."]}, "run_times": ["HSE06 single point, with a search for lower states, in our DFT code, 2 runs (48 to 49 atoms): 151 to 198 s each on 8 vCPUs (AMD EPYC, Intel Xeon).", "HSE06 relaxation, with a search for lower states, in our DFT code, 7 runs (48 to 49 atoms): 140 to 1,362 s each on 8 vCPUs (AMD EPYC, Intel Xeon).", "HSE06 band edges of the host in our DFT code (12 atoms): 13 s on 16 vCPUs (AMD EPYC).", "HSE06 relaxation of the host's own cell in our DFT code (12 atoms): 64 s on 8 vCPUs (Intel Xeon).", "HSE06 band edges of the host in our DFT code (12 atoms): 73 s on 8 vCPUs (Intel Xeon).", "DD-RSH-CAM single point, with a search for lower states, in our DFT code, 2 runs (48 to 49 atoms): 201 to 856 s each on 8 vCPUs (AMD EPYC, Intel Xeon).", "DD-RSH-CAM relaxation, with a search for lower states, in our DFT code, 8 runs (48 to 49 atoms): 189 to 3,022 s each on 8 vCPUs (AMD EPYC, Intel Xeon).", "DD-RSH-CAM band edges of the host in our DFT code (12 atoms): 32 s on 16 vCPUs (AMD EPYC).", "DD-RSH-CAM relaxation of the host's own cell in our DFT code (12 atoms): 380 s on 8 vCPUs (Intel Xeon).", "DD-RSH-CAM band edges of the host in our DFT code (12 atoms): 66 s on 8 vCPUs (AMD EPYC).", "HSE06 single point of a reference in our DFT code (1 atoms): 38 s on 8 vCPUs (AMD EPYC).", "r²SCAN single point, with a search for lower states, in our DFT code, 5 runs (48 to 49 atoms): 40 to 93 s each on 8 vCPUs (Intel Xeon).", "r²SCAN single point of a reference in our DFT code (1 atoms): 4 s on 8 vCPUs (AMD EPYC).", "G₀W₀ of the host in our DFT code (12 atoms): 9 s on 16 vCPUs (AMD EPYC).", "G₀W₀ of a doped supercell in our DFT code, 3 runs (49 atoms): 36 to 56 s each on 16 vCPUs (AMD EPYC)."]}